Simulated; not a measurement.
{"material": "amorphous SiO₂/largely crystalline HfO₂ with an oxide layer of 75% Ti and 25% Li", "family": "dipole layers between amorphous silica and largely crystalline hafnia", "design": {"dopant": "Li", "codopant": "Ti", "share": 75}, "added_cations_1e14_per_cm2": {"Li": 1.81, "Ti": 5.44}, "method": "Learned potentials made this structure. NEP89 quenched the two films, and PET-MAD relaxed them, and then, with every mass set to 25 u, melted the middle of the stack at 5000 K, held it at 3200 K for 4.5 ps, cooled it to 1400 K in 9 ps and then to 100 K, and relaxed it. r²SCAN at 500 eV (PAW, Γ point, dipole correction) then relaxed it for up to 12 steps, towards 0.12 eV/Å. Atoms tagged 0 stayed where the potentials put them, and those tagged 2 moved as one body. The undoped stacks' and crystalline oxides' values were calculated beforehand in the DFT code, with the same PAW files. A threshold shift is the vacuum step of a blank, which is the same stack with a layer of HfO₂, less this stack's.", "check_against_measurements": "This method missed its check: for six elements, differences between mean shifts were 0.32 V off, where 0.25 was allowed and predicting no change gives 0.44. That supports a large change's direction, and not its size. The other quantities are unchecked. No measured shift was compared for Li. Measured with Ti alone, in other stacks: about +0.25 V for 1 nm of its oxide (Maeng et al., Applied Physics Letters 96, 082905, 2010).", "limits": "There is no silicon channel, gate metal or fixed charge, and the layer was put at the interface by hand. The potentials have no explicit long-range electrostatics. PET-MAD's energies favour large dipoles more than r²SCAN's do, so it probably exaggerates differences between layers. The slab's free faces can set its gap. The melt's height is fixed by an assumed volume for each oxide, which the added thickness mostly repeats.", "note": "This is one small glass. Its step scatters from glass to glass by 0.6 to 1.2 V, depending on the layer, so only the mean of many is a prediction. A state's shares are as the DFT code divides it among the atoms, and another division would give other shares.", "zero_of_the_shifts": "The blank only adds HfO₂ to HfO₂, which should shift nothing, yet its vacuum step lies 0.26 ± 0.05 V from that of the stack with no layer, for an unknown cause. So the zero of these shifts is unsure by about that much, and those from the blank were mostly more negative than the measured ones.", "threshold_shift_of_all_cells_V": {"mean": -0.454, "standard_error": 0.077, "cells": 128, "mean_from_the_stack_with_no_layer": -0.189}, "r2SCAN": {"vacuum_step_hafnia_less_silica_eV": -1.278, "slab_gap_eV": 3.261, "highest_filled_state_shares": {"O": 0.95, "Si": 0.03, "Hf": 0.01, "Ti": 0.01, "Li": 0.0}, "lowest_empty_state_shares": {"O": 0.22, "Si": 0.0, "Hf": 0.04, "Ti": 0.73, "Li": 0.0}, "threshold_shift_V": -0.139, "largest_force_left_eV_per_angstrom": 0.099, "dopants": {"Li": {"effective_coordination_number": 3.78, "oxygen_bond_angstrom": 2.061, "share_of_its_oxygens_on_Si": 0.67, "share_of_its_oxygens_on_Hf": 0.33}, "Ti": {"effective_coordination_number": 4.72, "oxygen_bond_angstrom": 1.906, "share_of_its_oxygens_on_Si": 0.46, "share_of_its_oxygens_on_Hf": 0.46}}, "Si_O_Si_bridges": 41, "oxygens_on_one_Si": 14, "O_O_bonds": 0}, "structure_from_the_learned_potentials": {"cell_angstrom": [10.5, 10.5, 29.0], "elements": "O O O O O O Si O O O O O Si Si O O Si O O Si O O Si Si O O O Si O Si Si O O O O O Si O O O Si O O Si Si Si O Si Si Si Si Si O O Si Si O O O O O Si O O Si O O O O O O O Hf O Hf Hf O Hf Hf Hf O Hf O O O O O O O Hf Hf O Hf Hf O O O O Hf O O O Hf O O O O Hf O O O O O Hf O O O Hf Hf Hf O Hf O O O Hf Hf O O O O O O O O O O Hf Hf O O O Hf O O O Ti O O Li Ti Ti O O O Ti O O O O O Ti O Ti Li", "tags": "110111010000111101000011111101010110011010100010111110011111100110000001211121212222122121212111212211212112111221112111122221221122122221211122111111111111111111111", "positions_angstrom": [[1.302, 3.831, 13.32], [4.924, 0.801, 13.198], [5.738, 10.232, 6.484], [4.808, 7.844, 13.834], [2.463, 7.479, 14.945], [4.914, 2.324, 9.899], [6.43, 6.566, 7.712], [0.356, 5.171, 11.278], [1.25, 0.537, 7.597], [0.655, 1.933, 5.477], [3.642, 8.702, 6.922], [6.142, 5.999, 9.234], [7.822, 2.99, 12.855], [5.306, 7.111, 10.142], [10.043, 1.398, 9.299], [5.64, 2.645, 14.923], [0.728, 7.141, 8.113], [2.271, 1.928, 9.599], [9.621, 7.134, 5.566], [8.644, 1.46, 8.451], [10.139, 5.967, 7.871], [3.02, 0.403, 5.804], [5.469, 6.551, 13.128], [7.143, 9.608, 11.04], [7.658, 9.199, 12.596], [6.532, 0.569, 10.864], [9.507, 7.374, 11.586], [10.432, 4.38, 12.626], [0.461, 9.756, 5.371], [4.059, 7.822, 15.309], [0.999, 1.764, 8.634], [5.001, 6.468, 11.578], [2.16, 6.698, 7.461], [0.935, 7.266, 9.732], [6.789, 3.112, 11.606], [4.944, 6.432, 6.998], [1.363, 0.512, 5.981], [7.574, 2.4, 9.247], [8.718, 9.587, 10.548], [7.773, 0.113, 8.225], [3.736, 1.218, 9.692], [8.379, 9.39, 6.055], [7.075, 6.606, 13.389], [7.14, 9.61, 7.112], [4.124, 10.233, 6.862], [3.674, 7.267, 7.633], [6.234, 0.159, 15.43], [10.28, 2.947, 6.462], [0.488, 6.798, 11.222], [9.213, 8.917, 11.986], [3.502, 0.458, 12.529], [6.456, 2.119, 10.378], [0.353, 1.671, 14.533], [0.056, 8.493, 7.518], [9.87, 8.713, 6.065], [6.073, 1.238, 14.263], [2.806, 9.689, 13.25], [9.932, 5.436, 13.742], [7.515, 1.521, 13.518], [8.799, 8.1, 17.832], [2.392, 1.625, 12.656], [9.252, 5.818, 6.514], [8.962, 2.128, 7.0], [6.131, 8.497, 10.444], [1.691, 2.364, 13.901], [9.746, 4.379, 5.87], [3.961, 7.389, 9.228], [6.796, 8.162, 7.775], [7.65, 5.815, 6.92], [4.055, 0.388, 8.355], [0.745, 3.134, 7.777], [3.698, 0.195, 10.947], [5.132, 6.658, 22.098], [4.694, 4.175, 16.633], [5.102, 0.075, 17.202], [8.659, 5.75, 17.897], [5.131, 2.774, 23.572], [7.064, 8.008, 19.489], [3.382, 4.07, 23.202], [1.951, 0.403, 18.506], [1.632, 2.775, 23.574], [6.883, 9.322, 23.199], [10.382, 0.292, 21.813], [6.882, 2.821, 21.617], [8.894, 10.118, 16.184], [5.134, 8.027, 23.57], [5.132, 10.467, 23.624], [1.143, 1.942, 17.252], [3.38, 2.82, 21.617], [1.391, 5.931, 17.745], [3.382, 9.321, 23.199], [1.598, 9.501, 19.968], [6.88, 4.071, 23.202], [10.1, 2.735, 18.743], [0.871, 7.958, 17.774], [2.745, 4.301, 18.444], [3.382, 0.293, 21.81], [5.123, 1.619, 20.063], [8.63, 6.657, 22.1], [10.385, 8.071, 21.613], [1.71, 1.85, 19.854], [8.641, 1.646, 19.81], [10.382, 9.318, 23.201], [3.656, 1.732, 17.798], [3.383, 5.543, 21.812], [8.978, 7.81, 14.887], [8.2, 3.924, 18.643], [1.632, 6.657, 22.097], [0.015, 4.69, 18.571], [7.546, 5.354, 16.061], [6.767, 6.418, 18.255], [8.632, 8.026, 23.57], [8.632, 10.468, 23.629], [6.803, 2.729, 19.462], [1.503, 6.857, 19.955], [4.13, 9.247, 16.057], [10.383, 2.818, 21.62], [8.265, 0.13, 18.119], [10.336, 8.492, 19.521], [3.633, 2.912, 19.567], [10.452, 10.394, 18.253], [5.133, 1.408, 22.099], [3.383, 8.07, 21.615], [1.632, 5.216, 23.625], [5.132, 5.217, 23.626], [4.898, 5.773, 17.943], [1.632, 1.407, 22.101], [8.633, 2.776, 23.574], [8.52, 9.49, 19.855], [3.243, 6.862, 18.007], [8.628, 5.217, 23.628], [6.88, 5.543, 21.812], [10.115, 6.259, 16.542], [6.886, 8.072, 21.614], [1.632, 8.025, 23.568], [6.884, 0.295, 21.811], [1.633, 10.466, 23.627], [3.138, 8.119, 19.568], [10.381, 4.071, 23.203], [3.69, 9.797, 18.574], [5.054, 7.222, 19.902], [8.772, 6.794, 19.913], [8.634, 1.408, 22.102], [10.38, 5.543, 21.814], [7.539, 4.126, 13.96], [4.94, 6.698, 16.116], [2.944, 3.381, 16.612], [10.412, 9.464, 12.894], [9.189, 1.893, 17.172], [1.738, 5.673, 14.416], [8.409, 6.086, 14.522], [5.966, 4.399, 15.126], [2.813, 2.459, 15.059], [0.75, 9.587, 15.563], [5.291, 4.136, 19.311], [9.968, 8.331, 16.384], [4.962, 5.154, 13.828], [1.954, 4.812, 16.125], [9.357, 3.201, 12.347], [1.448, 7.314, 12.442], [6.64, 1.428, 17.939], [10.415, 0.817, 16.08], [6.465, 9.418, 18.14], [1.456, 8.688, 13.745], [7.72, 9.416, 14.645]]}, "structure_after_r2SCAN": {"cell_angstrom": [10.5, 10.5, 29.0], "elements": "O O O O O O Si O O O O O Si Si O O Si O O Si O O Si Si O O O Si O Si Si O O O O O Si O O O Si O O Si Si Si O Si Si Si Si Si O O Si Si O O O O O Si O O Si O O O O O O O Hf O Hf Hf O Hf Hf Hf O Hf O O O O O O O Hf Hf O Hf Hf O O O O Hf O O O Hf O O O O Hf O O O O O Hf O O O Hf Hf Hf O Hf O O O Hf Hf O O O O O O O O O O Hf Hf O O O Hf O O O Ti O O Li Ti Ti O O O Ti O O O O O Ti O Ti Li", "tags": "110111010000111101000011111101010110011010100010111110011111100110000001211121212222122121212111212211212112111221112111122221221122122221211122111111111111111111111", "positions_angstrom": [[1.144, 3.626, 13.184], [4.714, 0.646, 13.181], [5.738, 10.232, 6.484], [4.66, 7.684, 13.835], [2.248, 7.298, 14.885], [4.874, 2.302, 9.891], [6.43, 6.566, 7.712], [0.146, 5.012, 11.186], [1.25, 0.537, 7.597], [0.655, 1.933, 5.477], [3.642, 8.702, 6.922], [6.142, 5.999, 9.234], [7.67, 2.824, 12.887], [5.28, 7.074, 10.145], [10.041, 1.393, 9.295], [5.41, 2.494, 14.887], [0.728, 7.141, 8.113], [2.261, 1.936, 9.598], [9.621, 7.134, 5.566], [8.644, 1.46, 8.451], [10.139, 5.967, 7.871], [3.02, 0.403, 5.804], [5.363, 6.413, 13.129], [7.076, 9.573, 11.015], [7.557, 9.097, 12.558], [6.484, 0.536, 10.843], [9.358, 7.247, 11.5], [10.26, 4.194, 12.534], [0.461, 9.756, 5.371], [3.825, 7.677, 15.26], [0.999, 1.764, 8.634], [4.972, 6.395, 11.56], [2.16, 6.698, 7.461], [0.883, 7.195, 9.746], [6.668, 3.045, 11.634], [4.944, 6.432, 6.998], [1.363, 0.512, 5.981], [7.563, 2.382, 9.267], [8.647, 9.516, 10.528], [7.773, 0.113, 8.225], [3.706, 1.193, 9.69], [8.379, 9.39, 6.055], [6.948, 6.427, 13.459], [7.14, 9.61, 7.112], [4.124, 10.233, 6.862], [3.674, 7.267, 7.633], [5.959, -0.006, 15.427], [10.28, 2.947, 6.462], [0.335, 6.64, 11.174], [9.097, 8.781, 11.941], [3.323, 0.265, 12.472], [6.411, 2.088, 10.365], [0.065, 1.513, 14.426], [0.056, 8.493, 7.518], [9.87, 8.713, 6.065], [5.85, 1.076, 14.26], [2.681, 9.425, 13.113], [9.768, 5.245, 13.657], [7.304, 1.361, 13.53], [8.361, 7.874, 17.696], [2.137, 1.351, 12.611], [9.252, 5.818, 6.514], [8.962, 2.128, 7.0], [6.059, 8.476, 10.429], [1.436, 2.151, 13.814], [9.746, 4.379, 5.87], [3.961, 7.389, 9.228], [6.796, 8.162, 7.775], [7.65, 5.815, 6.92], [4.055, 0.388, 8.355], [0.745, 3.134, 7.777], [3.616, 0.119, 10.894], [4.68, 6.445, 21.992], [4.387, 4.038, 16.534], [4.681, -0.072, 17.141], [8.27, 5.558, 17.844], [4.679, 2.561, 23.466], [6.624, 7.812, 19.381], [2.93, 3.857, 23.096], [1.49, 0.185, 18.391], [1.18, 2.561, 23.468], [6.431, 9.108, 23.093], [9.93, 0.078, 21.707], [6.43, 2.607, 21.511], [8.547, 9.889, 16.074], [4.682, 7.813, 23.463], [4.68, 10.253, 23.518], [0.685, 1.706, 17.147], [2.928, 2.606, 21.511], [0.997, 5.697, 17.562], [2.93, 9.107, 23.093], [1.152, 9.298, 19.862], [6.428, 3.857, 23.095], [9.637, 2.518, 18.623], [0.432, 7.713, 17.68], [2.362, 4.113, 18.293], [2.93, 0.079, 21.704], [4.668, 1.403, 19.95], [8.178, 6.443, 21.993], [9.933, 7.858, 21.507], [1.267, 1.643, 19.742], [8.196, 1.424, 19.702], [9.93, 9.105, 23.094], [3.226, 1.568, 17.681], [2.931, 5.33, 21.706], [8.823, 7.671, 14.696], [7.799, 3.715, 18.583], [1.179, 6.443, 21.991], [-0.382, 4.466, 18.398], [7.217, 5.194, 16.049], [6.37, 6.152, 18.265], [8.18, 7.812, 23.464], [8.179, 10.254, 23.522], [6.37, 2.53, 19.369], [1.07, 6.651, 19.859], [3.794, 9.139, 15.924], [9.931, 2.605, 21.513], [7.837, -0.084, 17.981], [9.888, 8.276, 19.427], [3.184, 2.698, 19.464], [9.996, 10.162, 18.169], [4.681, 1.194, 21.993], [2.931, 7.856, 21.509], [1.18, 5.003, 23.518], [4.679, 5.003, 23.52], [4.484, 5.602, 17.915], [1.18, 1.193, 21.995], [8.181, 2.562, 23.468], [8.077, 9.274, 19.736], [2.799, 6.666, 17.893], [8.176, 5.003, 23.522], [6.428, 5.329, 21.706], [9.672, 6.036, 16.367], [6.433, 7.858, 21.508], [1.179, 7.811, 23.462], [6.432, 0.081, 21.705], [1.181, 10.252, 23.521], [2.674, 7.916, 19.454], [9.929, 3.857, 23.097], [3.228, 9.592, 18.434], [4.596, 7.02, 19.781], [8.365, 6.603, 19.818], [8.182, 1.194, 21.996], [9.928, 5.329, 21.708], [7.419, 3.944, 14.016], [4.649, 6.592, 16.146], [2.689, 3.252, 16.484], [10.324, 9.314, 12.813], [8.75, 1.676, 17.049], [1.64, 5.53, 14.201], [8.314, 5.867, 14.579], [5.768, 4.239, 15.088], [2.541, 2.233, 14.992], [0.46, 9.449, 15.53], [4.848, 3.919, 19.232], [9.605, 8.187, 16.28], [4.791, 5.018, 13.785], [1.641, 4.64, 15.945], [9.194, 2.991, 12.331], [1.265, 7.063, 12.452], [6.224, 1.252, 17.847], [10.056, 0.652, 15.958], [6.017, 9.23, 18.063], [1.291, 8.502, 13.687], [7.407, 9.17, 14.558]]}, "run_times": ["melt and quench of 2 cells with the learned potential PET-MAD, 64 runs (165 atoms): 2,270 to 5,485 s each on 4 vCPUs (AMD EPYC, Intel Xeon).", "r²SCAN relaxation, 128 runs (165 atoms): 124 to 843 s each on 16 vCPUs (AMD EPYC, Intel Xeon).", "HSE06 single point, 4 runs (165 atoms): 485 to 1,230 s each on 16 vCPUs (AMD EPYC, Intel Xeon)."]}